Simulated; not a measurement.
{"series": "Guests making the same hops into vacancies of amorphous Ta₄N₅, in which only the guest changes", "guest": "P", "host": "amorphous Ta₄N₅", "what": "One P atom on a site of Ta, hopping into a vacancy of that site's element beside it. A real glass needn't diffuse by vacancies, which can close up, above all when it's warm.", "method": "Plane-wave PAW DFT in our DFT code, in neutral cells at the host's own lattice, with a Gaussian smearing of 0.1 eV and no vibrational terms. r²SCAN relaxed the atoms to about 0.025 eV/Å, and ran climbing-image elastic bands to 0.06, at the one k-point (¼, ¼, ¼) and without the program's default test that a top has only one unstable direction. Its energies are single points with a search for lower electronic states, on a shifted 2×2×2 mesh, with a smooth cutoff centred on 510 eV, and are extrapolated to no smearing. PBEsol and RPBE have the same structures, scaled to the host's volume in that functional, with no relaxation or search of their own, so a very low barrier can come out negative. They start from r²SCAN's state, or for a foreign guest from V to Ni afresh, with a moment on it.", "search": "The learned potential PET-MAD-S 1.6 tried 24 random vacancies, each with up to three of its nearest like atoms. 24 stayed open at both ends of a hop with a barrier, and each took its easiest such hop. r²SCAN ran 12 of them for the host's own atom, and these are among those that it confirmed. So they aren't a fair sample of all its sites, and probably favour that atom over a guest. A guest starts from that atom's band. The potential also relaxed three bowed paths for it, and r²SCAN ran the lowest that went another way, if that was about as low. Other neighbours' hops, and the vacancy's way back round the guest, weren't tried.", "definitions": "The substitution energy is that of exchanging a host atom for the guest, with both elements as reservoirs. It and the binding count from any lower state to which the host relaxed once its atom was put back (host_settled_by_eV). A vacancy's formation energy is against its own element too. The binding is positive where the guest makes the vacancy cheaper to form. The barrier is the path's top over its start. The activation over the host's own atom is the guest's barrier, less that atom's on the same hop and less the binding. An element's reference is its crystal, relaxed in each functional: black P, which swells by over 30% in RPBE; body-centred cubic Ta. A rate is (kT/h) exp(−barrier/kT), with that prefactor assumed, for a guest that is already at the start. It ignores the hop back, and so is no rate of diffusion. Neighbours lie within 0.45 Å of the sum of the two covalent radii. Charges and volumes are Bader's, and are null where the program warned of unstable basins at or beside the guest, and for Be, whose charges proved erratic. Moments are Hirshfeld's, and in a host that is otherwise no magnet a small one on the cell alone may be an artefact. atoms_near lists those within 3.6 Å of the guest, by their x, y and z from it in Å. band is at the one k-point, and gives each image's distance of the guest from its start in Å, and its energy in eV. Of the other bands, an unfinished one was usually stopped as too high, so its top is no saddle, and one to no well ends under 0.05 eV below its top. band's_warnings are the program's own codes. estimated_change_at_a_relaxed_volume_eV comes from the pressures and the bulk modulus, and isn't included in any value.", "lab_check": "This sort of host hasn't been checked. In metallic glasses, changes between guests in the main method's mean activation over the host's own atom missed those in measured activation energies of diffusion by 105% of their size.", "known_errors": "Sites differ, and one guest's barriers in one host scatter by a median 60% of their mean. A missed path leaves a barrier too high. Twice as many bowed paths from another seed moved 48 barriers by a mean of 0.000 eV (0.0% of their mean size). Going from the one k-point to the mesh moved 1309 barriers of voids and vacancies by a mean of 0.05 eV (5% of their mean size), and a 3×3×3 mesh then moved 16 voids' barriers by a mean of 0.02 eV (1% of their mean size). VASP's r²SCAN, on the same structures, differed from 23 barriers by a mean of 0.005 eV (0.5% of their mean size). The test of a top's order left 13 voids' barriers unchanged, 12 of them in metallic glasses. Three more, in trial cells of nitrides, gave no comparison, as the repeat found a lower start. No larger cell was tried.", "the_host": {"cells": "3 periodic cells with no surface, chosen from four or five for a low energy and no strong Bragg peak, though so small a cell can be partly ordered or demixed. Learned potentials quenched them from the melt (NEP89, under 1 GPa, at about 600 K/ps), with springs to keep hot anions from pairing. The learned PET-MAD-S 1.6 annealed each briefly and kept whichever of 330 or more local disturbances, swaps of unlike atoms among them, lowered it, and r²SCAN relaxed it to about zero stress. Such a glass can still settle further, and a deposited film can be more porous, less pure or crystalline.", "atoms_in_a_cell": {"N": 65, "Ta": 52}, "in_r²SCAN_without_spin": {"density_g_cm3": 12.26, "one_cell's_rough_bulk_modulus_GPa": 240, "states_at_the_Fermi_level_per_eV_and_atom": 0.22, "mean_Bader_charges_e": {"N": -1.66, "Ta": 2.08}}}, "over_the_hops": {"on_Ta_sites": {"substitution_energy_eV": {"count": 4, "mean": {"r²SCAN": 1.91, "PBEsol": 1.96, "RPBE": 1.76}, "r²SCAN's_range": [1.04, 3.5], "r²SCAN's_standard_error": 0.57, "methods'_agreement_beyond_0.05_eV": {"on_each_member's_sign": {"agree": 4, "disagree": 0}, "on_each_pair's_order": {"agree": 6, "disagree": 0}}}, "binding_to_the_vacancy_eV": {"count": 1, "mean": {"r²SCAN": -0.03, "PBEsol": 0.02, "RPBE": -0.12}, "methods'_agreement_beyond_0.05_eV": {"on_each_member's_sign": {"agree": 0, "disagree": 0, "too_close_to_tell": 1}}}, "barrier_eV": {"count": 4, "mean": {"r²SCAN": 1.15, "PBEsol": 0.96, "RPBE": 1.08}, "r²SCAN's_range": [0.85, 1.46], "r²SCAN's_standard_error": 0.13, "methods'_agreement_beyond_0.05_eV": {"on_each_member's_sign": {"agree": 4, "disagree": 0}, "on_each_pair's_order": {"agree": 5, "disagree": 1}}}, "activation_over_the_host's_own_atom_eV": {"count": 1, "mean": {"r²SCAN": 0.43, "PBEsol": 0.25, "RPBE": 0.41}, "methods'_agreement_beyond_0.05_eV": {"on_each_member's_sign": {"agree": 1, "disagree": 0}}}}}, "hops": [{"hop": 1, "cell": 1, "between_sites_of": "Ta", "no_binding": "The guest's places with and without the vacancy are 1.3 Å apart, so the difference between two sites might count as binding.", "doubts": ["At the start, the guest lies over 1 Å from its place in the hop of the host's own atom."], "barrier_eV": {"r²SCAN": 1.22, "PBEsol": 1.09, "RPBE": 1.02}, "end_over_start_eV": {"r²SCAN": 0.92, "PBEsol": 0.8, "RPBE": 0.8}, "substitution_energy_eV": {"r²SCAN": 3.5, "PBEsol": 3.39, "RPBE": 3.2}, "barrier_of_the_host's_own_atom_eV": {"r²SCAN": 1.34, "PBEsol": 1.49, "RPBE": 1.34}, "vacancy's_formation_energy_with_no_guest_eV": {"PBEsol": 1.95, "RPBE": 0.97}, "log10_of_the_hop's_rate_per_s": {"100 °C": {"r²SCAN": -3.5, "PBEsol": -1.8, "RPBE": -0.9, "spread": 2.6}, "400 °C": {"r²SCAN": 4.0, "PBEsol": 5.0, "RPBE": 5.5, "spread": 1.5}}, "in_r²SCAN": {"with_no_vacancy": {"distance_from_the_site_Å": 0.8, "neighbours": {"N": {"count": 3, "shortest_Å": 1.66, "mean_Å": 1.68}, "Ta": {"count": 4, "shortest_Å": 2.49, "mean_Å": 2.83}}, "charge_e": 2.24, "volume_Å³": 8.5, "moment_μB": 0.0}, "at_the_start": {"neighbours": {"N": {"count": 3, "shortest_Å": 1.64, "mean_Å": 1.67}, "Ta": {"count": 5, "shortest_Å": 2.63, "mean_Å": 3.01}}, "charge_e": 2.34, "volume_Å³": 8.0, "moment_μB": 0.0, "atoms_near": "N 0.50 -1.51 0.43; N -0.26 0.51 -1.56; N 1.37 0.78 0.62; N -1.39 2.13 0.42; Ta -1.64 0.85 1.87; Ta 2.00 -0.78 1.97; N -2.42 -1.11 1.56; Ta 0.57 2.88 1.04; Ta -0.96 -2.30 1.96; N -0.07 1.66 2.75; Ta -1.88 2.03 -1.64; Ta 1.08 2.03 -2.35; N 0.28 -1.31 3.08; N 0.15 -2.90 -1.82; N -3.23 0.63 -0.99; Ta 3.12 1.49 -0.18; N 2.75 0.66 -2.01; Ta 1.54 -3.10 -0.38"}, "at_the_top": {"neighbours": {"N": {"count": 2, "shortest_Å": 1.63, "mean_Å": 1.65}, "Ta": {"count": 5, "shortest_Å": 2.95, "mean_Å": 3.13}}, "charge_e": 1.74, "volume_Å³": 11.2, "moment_μB": 0.0, "atoms_near": "N 0.36 1.20 -1.05; N 1.11 -0.58 1.10; N 0.66 -2.17 -1.09; N -1.60 -0.34 2.24; N -2.58 1.36 -0.39; Ta -2.87 -0.43 0.56; N -2.05 -2.18 0.14; Ta -1.08 1.65 2.44; Ta 2.07 -2.34 0.36; N -0.54 2.97 1.00; Ta -0.29 -1.66 2.72; Ta -1.20 2.75 -1.10; N -1.53 -0.64 -2.74; Ta -0.13 0.95 -3.28; N 2.61 1.68 1.54; N 0.29 -3.11 1.56"}, "moving_most_across_the_top": "the guest", "at_the_end": {"neighbours": {"N": {"count": 3, "shortest_Å": 1.66, "mean_Å": 1.72}, "Ta": {"count": 3, "shortest_Å": 2.96, "mean_Å": 3.05}}, "charge_e": 2.21, "volume_Å³": 8.9, "moment_μB": 0.0}, "jump_Å": 1.37, "neighbours_left_behind": 5, "other_atoms_that_moved_over_1_Å": [], "band": [[0.0, 0.0], [0.1, 0.47], [0.2, 0.37], [0.1, 0.7], [0.6, 0.77], [1.1, 1.2], [1.4, 0.72], [1.4, 0.85]], "band's_warnings": ["neb_end_point"], "other_bands'_tops_eV": ["1.35 (unfinished)"], "moved_with_spin": false, "rise_in_the_cell's_pressure_from_start_to_top_GPa": 0.24, "estimated_change_at_a_relaxed_volume_eV": {"barrier": -0.01}}, "notes_on_the_results": {"doubts": ["At the end, a host atom lies over 1 Å from its place in the hop of the host's own atom."]}}, {"hop": 2, "cell": 1, "between_sites_of": "Ta", "left_the_site": "With no vacancy beside it, the guest slid 1.4 Å off the site.", "no_binding": "The guest's places with and without the vacancy are 2.3 Å apart, so the difference between two sites would count as binding.", "doubts": ["At the start, the guest lies over 1 Å from its place in the hop of the host's own atom."], "barrier_eV": {"r²SCAN": 1.46, "PBEsol": 1.22, "RPBE": 1.3}, "end_over_start_eV": {"r²SCAN": -0.36, "PBEsol": -0.63, "RPBE": -0.28}, "substitution_energy_eV": {"r²SCAN": 1.16, "PBEsol": 1.53, "RPBE": 1.07}, "barrier_of_the_host's_own_atom_eV": {"r²SCAN": 0.24, "PBEsol": 0.23, "RPBE": 0.36}, "vacancy's_formation_energy_with_no_guest_eV": {"r²SCAN": 3.36, "PBEsol": 3.97, "RPBE": 2.84}, "log10_of_the_hop's_rate_per_s": {"100 °C": {"r²SCAN": -6.9, "PBEsol": -3.5, "RPBE": -4.7, "spread": 3.4}, "400 °C": {"r²SCAN": 2.2, "PBEsol": 4.0, "RPBE": 3.4, "spread": 1.8}}, "host_settled_by_eV": {"r²SCAN": 0.04}, "in_r²SCAN": {"with_no_vacancy": {"distance_from_the_site_Å": 1.4, "neighbours": {"N": {"count": 1, "shortest_Å": 1.75, "mean_Å": 1.75}, "Ta": {"count": 5, "shortest_Å": 2.44, "mean_Å": 2.62}}, "charge_e": -0.28, "volume_Å³": 17.2, "moment_μB": 0.0}, "at_the_start": {"neighbours": {"N": {"count": 3, "shortest_Å": 1.65, "mean_Å": 1.7}, "Ta": {"count": 2, "shortest_Å": 2.72, "mean_Å": 2.78}}, "charge_e": 2.23, "volume_Å³": 9.2, "moment_μB": 0.0, "atoms_near": "N 0.56 -1.07 -1.12; N 1.43 0.82 0.47; N -0.39 -0.53 1.61; N -2.34 -0.67 -0.75; Ta -2.17 1.41 -0.85; Ta 0.95 0.87 2.52; N -1.11 0.69 -2.96; N 2.54 -1.79 0.96; Ta 3.30 -0.08 0.23; N -0.75 1.92 2.62; Ta 1.96 -1.46 -2.32; Ta -2.07 0.30 2.65; N 1.60 2.58 -1.84; Ta -2.13 -1.04 -2.69"}, "at_the_top": {"neighbours": {"N": {"count": 3, "shortest_Å": 1.57, "mean_Å": 1.61}, "Ta": {"count": 3, "shortest_Å": 2.77, "mean_Å": 2.99}}, "charge_e": 3.05, "volume_Å³": 6.9, "moment_μB": 0.0, "atoms_near": "N 0.11 -0.78 -1.36; N -0.74 -0.16 1.44; N 1.01 1.27 0.27; N 2.11 -1.19 0.71; Ta 0.61 1.37 2.33; N -2.66 0.24 -1.04; Ta 2.98 0.50 0.00; Ta 1.65 -1.02 -2.52; N -0.65 -3.27 0.38; Ta -2.42 0.82 2.45; N -1.13 2.40 2.37"}, "moving_most_across_the_top": "the guest", "at_the_end": {"neighbours": {"N": {"count": 4, "shortest_Å": 1.62, "mean_Å": 1.68}}, "charge_e": 3.48, "volume_Å³": 4.0, "moment_μB": 0.0}, "jump_Å": 2.06, "neighbours_left_behind": 3, "other_atoms_that_moved_over_1_Å": [], "band": [[0.0, 0.0], [0.0, 0.08], [0.2, 0.46], [0.7, 1.44], [1.2, 0.38], [1.4, 0.35], [1.4, 0.45], [1.7, 1.02], [2.0, -0.13], [2.1, -0.33], [2.1, -0.37]], "moved_with_spin": false, "rise_in_the_cell's_pressure_from_start_to_top_GPa": 0.55, "estimated_change_at_a_relaxed_volume_eV": {"barrier": 0.01}}}, {"hop": 3, "cell": 3, "between_sites_of": "Ta", "barrier_eV": {"r²SCAN": 1.09, "PBEsol": 0.94, "RPBE": 1.08}, "end_over_start_eV": {"r²SCAN": -0.34, "PBEsol": -0.32, "RPBE": -0.09}, "substitution_energy_eV": {"r²SCAN": 1.93, "PBEsol": 1.79, "RPBE": 1.78}, "binding_to_the_vacancy_eV": {"r²SCAN": -0.03, "PBEsol": 0.02, "RPBE": -0.12}, "activation_over_the_host's_own_atom_eV": {"r²SCAN": 0.43, "PBEsol": 0.25, "RPBE": 0.41}, "barrier_of_the_host's_own_atom_eV": {"r²SCAN": 0.69, "PBEsol": 0.67, "RPBE": 0.8}, "vacancy's_formation_energy_with_no_guest_eV": {"r²SCAN": 1.88, "PBEsol": 2.37, "RPBE": 1.44}, "log10_of_the_hop's_rate_per_s": {"100 °C": {"r²SCAN": -1.8, "PBEsol": 0.2, "RPBE": -1.8, "spread": 2.0}, "400 °C": {"r²SCAN": 5.0, "PBEsol": 6.1, "RPBE": 5.0, "spread": 1.1}}, "in_r²SCAN": {"with_no_vacancy": {"distance_from_the_site_Å": 0.5, "neighbours": {"N": {"count": 3, "shortest_Å": 1.67, "mean_Å": 1.68}, "Ta": {"count": 4, "shortest_Å": 2.62, "mean_Å": 2.85}}, "charge_e": 2.23, "volume_Å³": 8.2, "moment_μB": 0.0}, "at_the_start": {"neighbours": {"N": {"count": 3, "shortest_Å": 1.66, "mean_Å": 1.68}, "Ta": {"count": 3, "shortest_Å": 2.7, "mean_Å": 2.86}}, "charge_e": 2.31, "volume_Å³": 8.0, "moment_μB": 0.0, "atoms_near": "N 0.74 0.01 -1.49; N 0.96 -0.88 1.07; N 0.05 1.34 1.04; N -0.97 -2.37 -0.19; Ta -2.43 -1.13 0.35; Ta 0.55 0.14 2.78; N -1.45 1.64 -1.80; Ta 0.26 -2.72 1.32; N -2.73 0.68 1.55; Ta -2.91 1.43 -0.48; Ta -0.09 0.95 -3.14; N 2.71 2.04 0.10; Ta 1.89 -1.37 -2.50; Ta -1.48 2.16 2.22; Ta 1.35 2.80 1.57"}, "at_the_top": {"neighbours": {"N": {"count": 3, "shortest_Å": 1.57, "mean_Å": 1.6}, "Ta": {"count": 3, "shortest_Å": 2.81, "mean_Å": 3.05}}, "charge_e": 3.13, "volume_Å³": 6.1, "moment_μB": 0.0, "atoms_near": "N 0.31 -0.14 -1.53; N 0.56 -0.99 1.12; N -0.58 1.17 0.97; N 2.03 1.87 0.10; Ta -0.07 0.03 2.81; N -1.57 -2.35 -0.10; N -1.98 1.45 -1.75; Ta -0.32 -2.80 1.38; Ta 0.70 2.69 1.57; N 2.59 -1.57 -1.06; Ta -0.67 0.78 -3.18; Ta 1.34 -1.70 -2.56; Ta -3.14 -1.31 0.44"}, "moving_most_across_the_top": "the guest", "at_the_end": {"neighbours": {"N": {"count": 4, "shortest_Å": 1.62, "mean_Å": 1.66}, "Ta": {"count": 2, "shortest_Å": 2.81, "mean_Å": 2.85}}, "charge_e": 3.54, "volume_Å³": 3.8, "moment_μB": 0.0}, "jump_Å": 1.32, "neighbours_left_behind": 2, "other_atoms_that_moved_over_1_Å": [], "band": [[0.0, 0.0], [0.1, 0.18], [0.6, 1.11], [1.1, 0.35], [1.3, -0.26], [1.3, -0.3], [1.3, -0.38]], "moved_with_spin": false, "rise_in_the_cell's_pressure_from_start_to_top_GPa": -0.22, "estimated_change_at_a_relaxed_volume_eV": {"barrier": -0.01}}}, {"hop": 4, "cell": 3, "between_sites_of": "Ta", "left_the_site": "With no vacancy beside it, the guest slid 1.0 Å off the site.", "no_binding": "The guest's places with and without the vacancy are 2.1 Å apart, so the difference between two sites would count as binding.", "barrier_eV": {"r²SCAN": 0.85, "PBEsol": 0.61, "RPBE": 0.93}, "end_over_start_eV": {"r²SCAN": -0.7, "PBEsol": -0.94, "RPBE": -0.49}, "substitution_energy_eV": {"r²SCAN": 1.04, "PBEsol": 1.12, "RPBE": 0.98}, "barrier_of_the_host's_own_atom_eV": {"r²SCAN": 1.38, "PBEsol": 1.4, "RPBE": 1.28}, "vacancy's_formation_energy_with_no_guest_eV": {"r²SCAN": 1.38, "PBEsol": 1.85, "RPBE": 1.02}, "log10_of_the_hop's_rate_per_s": {"100 °C": {"r²SCAN": 1.4, "PBEsol": 4.6, "RPBE": 0.3, "spread": 4.3}, "400 °C": {"r²SCAN": 6.8, "PBEsol": 8.6, "RPBE": 6.2, "spread": 2.4}}, "in_r²SCAN": {"with_no_vacancy": {"distance_from_the_site_Å": 1.0, "neighbours": {"N": {"count": 1, "shortest_Å": 1.73, "mean_Å": 1.73}, "Ta": {"count": 2, "shortest_Å": 2.46, "mean_Å": 2.47}}, "charge_e": 0.2, "volume_Å³": 17.8, "moment_μB": 0.0}, "at_the_start": {"neighbours": {"N": {"count": 3, "shortest_Å": 1.64, "mean_Å": 1.7}, "Ta": {"count": 4, "shortest_Å": 2.52, "mean_Å": 2.77}}, "charge_e": 2.17, "volume_Å³": 9.1, "moment_μB": 0.0, "atoms_near": "N 1.62 0.28 0.04; N -0.37 -1.38 0.86; N -0.62 1.10 1.25; Ta -1.80 -1.58 -0.78; Ta 1.23 0.54 2.32; Ta -1.90 -0.42 2.09; N -2.45 0.50 -1.50; N -0.22 -2.29 -1.88; Ta -2.53 1.70 0.15; N 0.52 0.07 -3.06; N 1.33 2.37 -1.57; Ta 2.36 0.64 -2.14; N 2.29 -1.17 2.30; Ta 0.48 -2.50 2.35; Ta 2.51 2.40 0.18; N 1.60 2.49 1.96"}, "at_the_top": {"neighbours": {"N": {"count": 3, "shortest_Å": 1.59, "mean_Å": 1.6}, "Ta": {"count": 4, "shortest_Å": 2.58, "mean_Å": 2.93}}, "charge_e": 3.03, "volume_Å³": 6.1, "moment_μB": 0.0}, "moving_most_across_the_top": "the guest", "at_the_end": {"neighbours": {"N": {"count": 4, "shortest_Å": 1.63, "mean_Å": 1.65}, "Ta": {"count": 5, "shortest_Å": 2.76, "mean_Å": 3.01}}, "charge_e": 3.55, "volume_Å³": 3.5, "moment_μB": 0.0}, "jump_Å": 1.9, "neighbours_left_behind": 3, "other_atoms_that_moved_over_1_Å": [], "band": [[0.0, 0.0], [0.2, 0.32], [0.6, 0.6], [1.0, 0.21], [1.1, 0.15], [1.4, 0.81], [1.9, -0.51], [1.9, -0.73]], "other_bands'_tops_eV": ["0.81"], "moved_with_spin": false, "rise_in_the_cell's_pressure_from_start_to_top_GPa": -1.22, "estimated_change_at_a_relaxed_volume_eV": {"barrier": 0.02}}}], "run_times": ["r²SCAN relaxations and elastic bands in our DFT code, for a hop into a vacancy, 4 runs (116 atoms): 47 to 61 s each on one H200.", "searches for lower electronic states, and single points in r²SCAN, PBEsol and RPBE, in our DFT code, 5 runs (116 to 117 atoms): 42 to 170 s each on one H200.", "a search for paths on the learned potential PET-MAD-S 1.6, 4 runs (116 atoms): 349 to 534 s each on 4 vCPUs (AMD EPYC, Intel Xeon).", "r²SCAN relaxations and elastic bands in our DFT code, for a hop into a vacancy, 4 runs (116 atoms): 835 to 3,255 s each on 16 vCPUs (AMD EPYC, Intel Xeon 6975P-C).", "searches for lower electronic states, and single points in r²SCAN, PBEsol and RPBE, in our DFT code, 9 runs (116 to 117 atoms): 996 to 9,787 s each on 16 vCPUs (AMD EPYC, AMD EPYC 9755, Intel Xeon, Intel Xeon 6975P-C).", "r²SCAN relaxations in our DFT code, of a guest on the host's site, 4 runs (117 atoms): 305 to 488 s each on 8 vCPUs (AMD EPYC).", "r²SCAN relaxation of an element's crystal in our DFT code, 2 runs (1 to 4 atoms): 11 to 27 s each on 8 vCPUs (AMD EPYC).", "PBEsol relaxation of an element's crystal in our DFT code, 2 runs (1 to 4 atoms): 8 to 21 s each on 8 vCPUs (AMD EPYC).", "RPBE relaxation of an element's crystal in our DFT code, 2 runs (1 to 4 atoms): 9 to 36 s each on 8 vCPUs (AMD EPYC).", "searches for lower electronic states, and single points in r²SCAN, PBEsol and RPBE, in our DFT code, 2 runs (117 atoms): 46 to 49 s each on one H100."]}